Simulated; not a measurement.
{"title": "On fluorinated α-Al₂O₃(0001), with 10.2 F per nm², Si(CH₃)₄ hands one CH₃ to one Al atom, and leaves with one of the surface's halogen atoms", "sort": "barrier of a ligand exchange", "process": "A model of a step in thermal atomic layer etching. Materials and reagents are varied systematically, so this pair needn't be a known or workable etch.", "equation": "F* + Si(CH₃)₄ → CH₃* + SiF(CH₃)₃", "notation": "A star marks what is bound to the surface. Each gas is the one written molecule, though some would condense or form dimers, as those of Al and Ga do strongly.", "surface": "fluorinated α-Al₂O₃(0001), with 10.2 F per nm². The reacting atom is one of the top Al atoms, chosen for its bonds to F. It starts with 2 O and 2 F as neighbours, of which 1 F is terminal. Only paths that hand the ligand to that atom were searched.", "series": [{"series": "On fluorides and fluorinated surfaces, Si(CH₃)₄ hands one CH₃ to a metal atom, and leaves with one of the surface's halogen atoms", "what_changes": "the surface", "here": "fluorinated α-Al₂O₃(0001), with 10.2 F per nm²"}, {"series": "On surfaces of Al₂O₃ that end in a halide, Si(CH₃)₄ hands one CH₃ to a metal atom, and leaves with one of the surface's halogen atoms", "what_changes": "the face or the site", "here": "fluorinated α-Al₂O₃(0001), with 10.2 F per nm²"}, {"series": "On fluorinated α-Al₂O₃(0001), with 10.2 F per nm², a reagent hands one CH₃ to one Al atom, and leaves with one of the surface's halogen atoms", "what_changes": "the reagent", "here": "Si(CH₃)₄"}, {"series": "On fluorinated α-Al₂O₃(0001), with 10.2 F per nm², Si(CH₃)₃L hands one L to one Al atom, and leaves with one of the surface's halogen atoms", "what_changes": "the ligand L", "here": "CH₃"}, {"series": "On fluorinated α-Al₂O₃(0001), with 10.2 F per nm², SiL₄ hands one L to one Al atom, and leaves with one of the surface's halogen atoms", "what_changes": "the ligand L", "here": "CH₃"}], "method": {"slab": "The slab was cut from the bulk crystal, with 4 Al–O₃–Al layers, of which the lowest is held. Some of the top layer's O were each exchanged for two F, at places that were sought with the learned potential PET-MAD and ranked in r²SCAN+rVV10. Its back has the same ending, which is held too. For this record DFT relaxed all but the 42 held atoms of the slab's 154 (Al₅₆O₇₀F₂₈), in a periodic cell of 12.58 by 12.58 Å at 120° (1.37 nm²) that is 30 Å high.", "dft": "Plane-wave PAW DFT, with a cutoff of 570 eV (around which the plane waves fade out), the Γ point alone, Gaussian smearing of 0.02 eV and a dipole correction. Each gas is one molecule in a box, at the same cutoff. Structures were converged on r²SCAN+rVV10's own forces, to 0.03 eV/Å unless a doubt says otherwise, by our optimiser, in which a learned potential only chooses the next point. Each energy is then a single point with a search for lower electronic states, magnetic ones included. The values in HSE06-D3(BJ), rev-vdW-DF2, RPBE and ωB97M-V are such single points on r²SCAN+rVV10's structures, and not those methods' own minima or saddles. RPBE has no dispersion term, so can put a state that dispersion binds, as it does a large adsorbed molecule, far too high.", "search": "Paths were searched with the potential PET-MAD (PET-MAD-S 1.6, learned from r²SCAN without spin), with D3(BJ) added. From 60 choices of reacting atoms it relaxed 224 poses with the bonds half made, tried to climb from 32 of them to saddles, and drove the bonds from 20 other starts, and found 47 paths, repeats included. The choices were of these sorts: Si goes to a terminal F of the same Al atom; Si goes to a terminal F that isn't bonded to that Al atom; Si goes to a bridging F of the same Al atom; Si goes to a bridging F that isn't bonded to that Al atom. 4 of the lowest paths were then tried in DFT. The record gives one that runs downhill from the gas if there is one, and otherwise the lowest, preferring those without side reactions. Each saddle has a negative curvature in DFT, and was followed down on both sides. A lower path, or another reaction altogether, may exist. Any barrier between the gas and the path's start wasn't searched for in DFT. Where a path's products lie above its saddle, it was ranked mostly by their energy in the potential. The potential also searched for deeper bound states, from about 30 starts in which the ligand had already passed. In r²SCAN+rVV10, none had a rise to the products over 0.1 eV above the path's largest.", "zero_point_terms": "They are harmonic, from the vibrations of 13 atoms at and around the reacting bonds, with all the others held. None is given for a value whose free molecule isn't wholly among those atoms.", "warnings": "The optimiser's points go through the program's interface for dynamics, which can warn of a trajectory's energy whenever the search jumps to an unrelated structure. A real change of electronic state at a given structure shows against its single point, and is then listed as a doubt."}, "known_errors": ["This sort missed our check against the temperatures at which chlorosilanes begin to exchange Cl for F on fluoride powders, which tests only an order. Over 14 cases, the path's highest point over the free reagent in r²SCAN+rVV10 put 16 of 22 like pairs (73%) in the measured order, where the mark was 75% and chance gives 50%. No other reagent or sort of surface was tested. Si(CH₃)₄, which doesn't react, lay above SiCl₄ on 5 of the 5 fluorides that have both values, where the mark was 5 of 6. No single step's measured barrier was found.", "A search with twice the effort and another seed led DFT to a highest saddle or a product over 0.1 eV lower in 8 of 28 repeated cases (by up to 1.19 eV), and to another sort of outcome in 3. On bare oxides alone, it found a lower one in 4 of 7. A finer k-mesh changed 14 cases' energies by 0.003 eV on average (0.4% of their mean size), and by at most 0.01.", "Molecules and crystals passed our check of the changes between like cases, against measured or tabulated enthalpies, which include the vibrations that these energies lack. r²SCAN+rVV10's mean errors, with their shares of the enthalpies' mean size, were 0.17 eV (5%) for 19 sublimations of halides, 0.10 eV (9%) for 13 gaseous dimers and adducts, 0.31 eV (33%) for 9 gas reactions that each exchange two to four F for Cl (half of it from InF₃ alone) and 0.33 eV (35%) for 4 reactions that form gaseous acetylacetonates. In the first two groups its values mostly lie above the enthalpies. On r²SCAN+rVV10's structures the four shares were 4, 8, 50 and 52% in HSE06-D3(BJ); 11, 10, 39 and 46% in rev-vdW-DF2; 43, 42, 41 and 53% in RPBE; 4, 5, 35 and 24% in ωB97M-V.", "Energies are electronic ones, extrapolated to no smearing, with no zero-point, thermal or entropy terms and no spin–orbit coupling. They hold for this slab and coverage, and the slab's size wasn't varied for this case."], "doubts": ["Some of these results are doubtful; see the notes after them."], "reacting_bonds": {"site_and_mechanism": "Si goes to a terminal F of the same Al atom", "bonds_to_form": ["C156–Al144", "Si155–F153"], "bonds_to_break": ["Si155–C156"], "bonds_free_to_break_or_stay": ["F153–Al144"]}, "outcome": "One saddle was found on the path.", "values": [{"quantity": "barrier", "definition": "The energy of the saddle less that of the adsorbed complex. The path itself starts 0.03 eV above the latter, and no barrier between those two was calculated.", "eV": {"r²SCAN+rVV10": 1.03, "HSE06-D3(BJ)": 1.04, "rev-vdW-DF2": 1.0, "RPBE": 1.35, "ωB97M-V": 1.0}, "agreement": "The slab's 4 methods with dispersion span 0.04 eV, or 4% of r²SCAN+rVV10's value.", "zero_point_term_to_add_eV": {"r²SCAN+rVV10": -0.03}}, {"quantity": "saddle's energy from the gas", "definition": "The energy of the saddle less that of the reactants apart. It's negative where the saddle lies below the gas's level.", "eV": {"r²SCAN+rVV10": 0.68, "HSE06-D3(BJ)": 0.69, "rev-vdW-DF2": 0.78, "RPBE": 1.75, "ωB97M-V": 0.64}, "agreement": "The slab's 4 methods with dispersion agree on the sign, and span 0.14 eV, or 21% of r²SCAN+rVV10's value. RPBE, without dispersion, has the same sign as r²SCAN+rVV10."}, {"quantity": "reverse barrier", "definition": "The energy of the saddle less that of the path's end.", "eV": {"r²SCAN+rVV10": 1.44, "HSE06-D3(BJ)": 1.43, "rev-vdW-DF2": 1.35, "RPBE": 1.24, "ωB97M-V": 1.48}, "agreement": "The slab's 4 methods with dispersion span 0.13 eV, or 9% of r²SCAN+rVV10's value.", "zero_point_term_to_add_eV": {"r²SCAN+rVV10": -0.03}}, {"quantity": "largest rise", "definition": "Each method's own largest rise from one state to a later one, between the reactants and the products, among the states that it calculated. In r²SCAN+rVV10 it's from the adsorbed complex to the saddle.", "eV": {"r²SCAN+rVV10": 1.03, "HSE06-D3(BJ)": 1.04, "rev-vdW-DF2": 1.0, "RPBE": 1.75, "ωB97M-V": 1.0}, "agreement": "The slab's 4 methods with dispersion span 0.04 eV, or 4% of r²SCAN+rVV10's value.", "zero_point_term_to_add_eV": {"r²SCAN+rVV10": -0.03}}, {"quantity": "adsorption energy", "definition": "The energy of the adsorbed complex less that of the reactants apart. It's negative where the gas binds, before it reacts. Only places near the reacting sites were searched.", "eV": {"r²SCAN+rVV10": -0.35, "HSE06-D3(BJ)": -0.35, "rev-vdW-DF2": -0.22, "RPBE": 0.4, "ωB97M-V": -0.36}, "agreement": "The slab's 4 methods with dispersion agree on the sign, and span 0.14 eV, or 40% of r²SCAN+rVV10's value. RPBE, without dispersion, has the opposite sign to r²SCAN+rVV10."}, {"quantity": "reaction energy", "definition": "The energy of the products apart less that of the reactants apart. It's negative where the step releases energy. The surface after was relaxed from this path's end, and may not be in its lowest form.", "eV": {"r²SCAN+rVV10": 0.04, "HSE06-D3(BJ)": 0.01, "rev-vdW-DF2": 0.03, "RPBE": 0.09, "ωB97M-V": 0.0}, "agreement": "The slab's 4 methods with dispersion span 0.04 eV. RPBE, without dispersion, has the same sign as r²SCAN+rVV10."}, {"quantity": "reaction energy before anything leaves", "definition": "The energy of the path's end less that of the reactants apart.", "eV": {"r²SCAN+rVV10": -0.76, "HSE06-D3(BJ)": -0.74, "rev-vdW-DF2": -0.56, "RPBE": 0.51, "ωB97M-V": -0.84}, "agreement": "The slab's 4 methods with dispersion agree on the sign, and span 0.28 eV, or 37% of r²SCAN+rVV10's value. RPBE, without dispersion, has the opposite sign to r²SCAN+rVV10."}, {"quantity": "desorption energy of what leaves", "definition": "The energy of the products apart less that of the path's end. It includes the surface's relaxation afterwards, and no barrier to it was searched for.", "eV": {"r²SCAN+rVV10": 0.8, "HSE06-D3(BJ)": 0.75, "rev-vdW-DF2": 0.59, "RPBE": -0.42, "ωB97M-V": 0.84}, "agreement": "The slab's 4 methods with dispersion agree on the sign, and span 0.25 eV, or 31% of r²SCAN+rVV10's value. RPBE, without dispersion, has the opposite sign to r²SCAN+rVV10."}], "rate_constants": {"about": "log₁₀ of rates in s⁻¹ over one saddle at one site, by harmonic transition-state theory. Each takes its method's energies, and r²SCAN+rVV10's quantum vibrations of the atoms that the zero-point terms cover, with those under 50 cm⁻¹ raised to that. The spread is that of the methods with dispersion. It isn't the whole error, since tunnelling, other paths, anharmonic motion and the other atoms' entropy are left out. None is given where a barrier is too low for the theory, or from a molecule that the method binds by under 3kT. They haven't been checked against measurements, and aren't rates of growth or etching.", "tables": [{"of": "From the adsorbed complex over the saddle. The molecule can desorb instead, so this doesn't rank gases by how readily they react.", "rates": [{"celsius": 150, "log10_per_second": {"r²SCAN+rVV10": 0.3, "HSE06-D3(BJ)": 0.1, "rev-vdW-DF2": 0.6, "RPBE": null, "ωB97M-V": 0.5}, "spread_in_decades": 0.5}, {"celsius": 250, "log10_per_second": {"r²SCAN+rVV10": 2.6, "HSE06-D3(BJ)": 2.4, "rev-vdW-DF2": 2.8, "RPBE": null, "ωB97M-V": 2.8}, "spread_in_decades": 0.4}, {"celsius": 350, "log10_per_second": {"r²SCAN+rVV10": 4.1, "HSE06-D3(BJ)": 4.0, "rev-vdW-DF2": 4.3, "RPBE": null, "ωB97M-V": 4.3}, "spread_in_decades": 0.3}]}, {"of": "Backwards from the path's end over the saddle. The molecule can desorb instead, so this doesn't rank gases by how readily they react.", "rates": [{"celsius": 150, "log10_per_second": {"r²SCAN+rVV10": -4.2, "HSE06-D3(BJ)": -4.1, "rev-vdW-DF2": -3.1, "RPBE": null, "ωB97M-V": -4.7}, "spread_in_decades": 1.6}, {"celsius": 250, "log10_per_second": {"r²SCAN+rVV10": -1.0, "HSE06-D3(BJ)": -0.9, "rev-vdW-DF2": -0.1, "RPBE": null, "ωB97M-V": -1.4}, "spread_in_decades": 1.3}, {"celsius": 350, "log10_per_second": {"r²SCAN+rVV10": 1.2, "HSE06-D3(BJ)": 1.3, "rev-vdW-DF2": 2.0, "RPBE": null, "ωB97M-V": 0.9}, "spread_in_decades": 1.1}]}]}, "notes": ["Where two minima follow each other on the path, the saddle between them wasn't located. They can differ in conformation or in bonding."], "states": {"about": "All of these are r²SCAN+rVV10's, unless a key names another method. An atom's number is its place in the cell, and a bonded neighbour is any atom within about 1.3 times the sum of the covalent radii, which at a saddle can be a mere contact. Energies count from the surface before the step, with any arriving gas far away. An imaginary wavenumber is from DFT's curvature along a direction that the optimiser's model gave, so its size is a lower limit. Stiff vibrations are the harmonic ones above 1300 cm⁻¹, of the atoms around the reacting bonds alone. A slab's gap and edges are those of the whole thin slab at its k-points, surface states and underside included, so they aren't the material's own. Where a molecule has no bound empty level, its LUMO is a state of its box. The dipole is the whole cell's, and is positive where its positive end is on top. A bond is called parted once it's over a fifth longer than at first, so its atoms can still be bonded neighbours.", "in_order": [{"state": "the surface before the step", "is": "a minimum", "lengths_Å": {"F153–Al144": 1.63}, "bonded_neighbours_Å": {"Al144": "F153 1.63, F137 1.87, O130 1.75, O125 1.75", "F153": "Al144 1.63"}, "bader_charges_e": {"Al144": 2.6, "F153": -0.86}, "gap_eV": {"r²SCAN+rVV10": 6.53, "HSE06-D3(BJ)": 7.62}, "band_edges_from_the_vacuum_eV": {"r²SCAN+rVV10": {"highest_filled": -10.26, "lowest_empty": -3.73}, "HSE06-D3(BJ)": {"highest_filled": -11.18, "lowest_empty": -3.56}}, "dipole_e_Å": -0.01}, {"state": "the arriving gas", "is": "a molecule of SiC₄H₁₂", "lengths_Å": {"Si155–C156": 1.87}, "stiff_vibrations_per_cm": [1454, 1456, 3019, 3096, 3097], "bonded_neighbours_Å": {"Si155": "C164 1.87, C168 1.87, C156 1.87, C160 1.87", "C156": "H157 1.09, H159 1.09, H158 1.09, Si155 1.87"}, "bader_charges_e": {"Si155": 2.94, "C156": -0.72}, "homo_lumo_gap_eV": {"r²SCAN+rVV10": 7.08, "HSE06-D3(BJ)": 7.36}}, {"state": "the adsorbed complex", "is": "a minimum off the path, the lowest that was found with the gas whole, which may lie at another site", "energy_eV": -0.35, "lengths_Å": {"Si155–C156": 1.87, "H161–Al144": 2.6, "C160–Al144": 3.09}, "stiff_vibrations_per_cm": [1449, 1453, 3021, 3100, 3101], "bonded_neighbours_Å": {"Al144": "F153 1.64, F137 1.91, O130 1.76, O125 1.76", "Si155": "C164 1.87, C168 1.87, C156 1.87, C160 1.90", "C156": "H157 1.09, H158 1.09, H159 1.09, Si155 1.87", "C160": "H162 1.09, H163 1.09, H161 1.10, Si155 1.90", "H161": "C160 1.10"}, "bader_charges_e": {"Al144": 2.6, "Si155": 2.94, "C156": -0.74, "C160": -0.67, "H161": -0.05, "sum over the atoms from the gas": 0.04}, "gap_eV": {"r²SCAN+rVV10": 4.27, "HSE06-D3(BJ)": 5.08}, "dipole_e_Å": 0.37}, {"state": "the path's start", "is": "a minimum", "energy_eV": -0.32, "lengths_Å": {"C156–Al144": 4.31, "Si155–F153": 3.5, "Si155–C156": 1.88, "F153–Al144": 1.63}}, {"state": "intermediate 1", "is": "a minimum", "energy_eV": 0.1, "lengths_Å": {"C156–Al144": 2.28, "Si155–F153": 2.94, "Si155–C156": 1.97, "F153–Al144": 1.66}, "other_bonds_since_the_reactants": "Al144–H157 formed, and F137–Al144 parted"}, {"state": "the saddle", "is": "a saddle", "energy_eV": 0.68, "lengths_Å": {"C156–Al144": 2.0, "Si155–F153": 2.18, "Si155–C156": 2.49, "F153–Al144": 1.73}, "angles_deg": {"Si155–C156–Al144": 86, "F153–Al144–C156": 95, "C156–Si155–F153": 72, "Al144–F153–Si155": 104}, "imaginary_wavenumber_per_cm": 191, "stiff_vibrations_per_cm": [1424, 1455, 2993, 3043, 3127], "bonded_neighbours_Å": {"Al144": "F153 1.73, O125 1.78, O130 1.80, C156 2.00", "F153": "Al144 1.73, Si155 2.18", "Si155": "C168 1.84, C164 1.84, C160 1.87, F153 2.18", "C156": "H158 1.09, H159 1.10, H157 1.10, Al144 2.00"}, "bader_charges_e": {"Al144": 2.56, "F153": -0.9, "Si155": 2.86, "C156": -0.84}, "gap_eV": {"r²SCAN+rVV10": 5.77, "HSE06-D3(BJ)": 6.63}, "dipole_e_Å": 1.32, "other_bonds_since_the_reactants": "F137–Al144 parted"}, {"state": "the path's end", "is": "a minimum", "energy_eV": -0.76, "lengths_Å": {"C156–Al144": 1.94, "Si155–F153": 1.73, "Si155–C156": 3.63, "F153–Al144": 1.94}, "stiff_vibrations_per_cm": [1453, 1462, 3019, 3090, 3111], "bonded_neighbours_Å": {"Al144": "O130 1.79, O125 1.79, F153 1.94, F137 2.40, C156 1.94", "F153": "Si155 1.73, Al144 1.94", "Si155": "F153 1.73, C164 1.84, C160 1.85, C168 1.85", "C156": "H159 1.09, H157 1.09, H158 1.10, Al144 1.94"}, "bader_charges_e": {"Al144": 2.52, "F153": -0.92, "Si155": 3.02, "C156": -0.73}, "gap_eV": {"r²SCAN+rVV10": 5.59, "HSE06-D3(BJ)": 6.47}, "dipole_e_Å": 1.24, "other_bonds_since_the_reactants": "F137–Al144 parted"}, {"state": "the surface after the step", "is": "a minimum", "lengths_Å": {"C156–Al144": 1.91}, "stiff_vibrations_per_cm": [1440, 1442, 3017, 3094, 3095], "bonded_neighbours_Å": {"Al144": "O130 1.77, O125 1.78, C156 1.91, F137 1.93", "C156": "H158 1.09, H159 1.09, H157 1.09, Al144 1.91"}, "bader_charges_e": {"Al144": 2.51, "C156": -0.8}, "gap_eV": {"r²SCAN+rVV10": 5.51, "HSE06-D3(BJ)": 6.39}, "band_edges_from_the_vacuum_eV": {"r²SCAN+rVV10": {"highest_filled": -8.81, "lowest_empty": -3.3}, "HSE06-D3(BJ)": {"highest_filled": -9.51, "lowest_empty": -3.12}}, "dipole_e_Å": 0.31}, {"state": "the leaving gas", "is": "a molecule of SiC₃H₉F", "lengths_Å": {"Si155–F153": 1.61}, "bonded_neighbours_Å": {"F153": "Si155 1.61", "Si155": "F153 1.61, C164 1.86, C160 1.86, C168 1.86"}, "bader_charges_e": {"F153": -0.88, "Si155": 3.06}, "homo_lumo_gap_eV": {"r²SCAN+rVV10": 7.31, "HSE06-D3(BJ)": 7.63}}]}, "structures": {"about": "Positions in Å of the reacting groups and the atoms that hold them, with the vacuum along +z. The minima and saddles are r²SCAN+rVV10's. The slab is periodic in its plane, so two bonded atoms may be printed a cell apart.", "the path's start": "O125 6.86 0.42 14.73; O130 4.06 -0.04 14.76; F137 5.04 2.55 14.85; Al144 5.36 0.85 15.52; F153 5.37 0.95 17.14; Si155 4.87 3.47 19.51; C156 6.39 3.82 18.46; H157 6.51 3.06 17.68; H158 6.33 4.80 17.99; H159 7.30 3.80 19.06; C160 4.57 4.93 20.65; H161 5.42 5.10 21.31; H162 4.41 5.84 20.07; H163 3.69 4.77 21.28; C164 5.15 1.91 20.49; H165 5.32 1.06 19.83; H166 6.02 2.00 21.15; H167 4.28 1.68 21.12; C168 3.36 3.25 18.41; H169 3.56 2.52 17.62; H170 2.51 2.87 18.98; H171 3.04 4.19 17.96", "the saddle": "O125 6.88 0.39 14.76; O130 4.09 -0.03 14.80; F137 5.05 2.69 14.68; Al144 5.46 0.50 15.83; F153 5.60 -0.83 16.92; Si155 5.42 0.06 18.90; C156 5.69 1.90 17.24; H157 6.28 2.51 16.54; H158 4.87 2.54 17.57; H159 6.43 1.87 18.05; C160 5.26 1.44 20.14; H161 6.16 2.05 20.24; H162 4.41 2.10 19.94; H163 5.08 0.95 21.10; C164 7.00 -0.84 19.19; H165 6.93 -1.87 18.84; H166 7.84 -0.38 18.65; H167 7.25 -0.82 20.25; C168 3.78 -0.79 18.87; H169 3.85 -1.81 18.51; H170 3.36 -0.78 19.88; H171 3.07 -0.26 18.23", "the path's end": "O125 6.85 0.36 14.79; O130 4.08 -0.04 14.79; F137 5.06 2.68 14.66; Al144 5.40 0.60 15.82; F153 5.24 -0.95 16.98; Si155 4.83 -1.37 18.61; C156 5.47 1.92 17.23; H157 6.13 2.75 16.95; H158 4.49 2.36 17.44; H159 5.85 1.54 18.18; C160 3.58 -0.11 19.13; H161 4.00 0.87 19.32; H162 2.78 -0.03 18.40; H163 3.12 -0.47 20.06; C164 6.46 -1.27 19.46; H165 7.15 -2.00 19.05; H166 6.91 -0.28 19.39; H167 6.33 -1.50 20.53; C168 4.09 -3.07 18.56; H169 4.77 -3.81 18.98; H170 3.15 -3.08 19.13; H171 3.85 -3.39 17.55"}, "notes_on_the_results": {"doubts": ["Intermediate 1 lies 0.42 eV above the path's start. No path up to it was converged, so a higher saddle may lie there."]}, "run_times": ["search for a molecule's low forms with the learned potential OrbMol-v2, 2 runs (14 to 17 atoms): 22 to 34 s each on 8 vCPUs (AMD EPYC).", "search for the step's paths with the learned potential PET-MAD and D3(BJ) (171 atoms): 4,637 s on 16 vCPUs (AMD EPYC).", "r²SCAN+rVV10 relaxation, with the learned potential PET-MAD choosing the steps, 9 runs (154 to 171 atoms): 78 to 509 s each on 16 vCPUs (AMD EPYC, Intel Xeon).", "r²SCAN+rVV10 single point, with a search for lower electronic states, 12 runs (154 to 171 atoms): 74 to 114 s each on 16 vCPUs (AMD EPYC, Intel Xeon).", "r²SCAN+rVV10 relaxation of a molecule in the DFT code, with the learned potential PET-MAD choosing the steps, 3 runs (14 to 17 atoms): 24 to 54 s each on 8 vCPUs (AMD EPYC, Intel Xeon).", "r²SCAN+rVV10 single point of a molecule in the DFT code, with a search for lower electronic states, 5 runs (14 to 17 atoms): 28 to 65 s each on 8 vCPUs (AMD EPYC, Intel Xeon).", "r²SCAN+rVV10 search for saddles and their ends in the DFT code, with the learned potential PET-MAD choosing the steps (171 atoms): 1,246 s on 16 vCPUs (AMD EPYC).", "rev-vdW-DF2 single point of a molecule in the DFT code, with a search for lower electronic states, 4 runs (14 to 17 atoms): 20 to 41 s each on 8 vCPUs (AMD EPYC).", "RPBE single point of a molecule in the DFT code, with a search for lower electronic states, 4 runs (14 to 17 atoms): 11 to 24 s each on 8 vCPUs (AMD EPYC).", "HSE06-D3(BJ) single point of a molecule in the DFT code, with a search for lower electronic states, 3 runs (14 to 17 atoms): 30 to 53 s each on 8 vCPUs (AMD EPYC, Intel Xeon).", "ωB97M-V single point of a molecule in the DFT code, with a search for lower electronic states, 2 runs (14 to 17 atoms): 77 to 81 s each on 8 vCPUs (AMD EPYC).", "rev-vdW-DF2 single point, with a search for lower electronic states, 2 runs (154 to 157 atoms): 64 to 74 s each on 16 vCPUs (AMD EPYC, Intel Xeon).", "RPBE single point, with a search for lower electronic states, 2 runs (154 to 157 atoms): 37 to 48 s each on 16 vCPUs (AMD EPYC).", "HSE06-D3(BJ) single point, with a search for lower electronic states, 2 runs (154 to 157 atoms): 15 to 18 s each on one H200.", "ωB97M-V single point, with a search for lower electronic states, 2 runs (154 to 157 atoms): 31 s each on one H200.", "rev-vdW-DF2 single points on 4 structures in the DFT code, with a search for lower electronic states (171 atoms): 225 s on 16 vCPUs (AMD EPYC).", "RPBE single points on 4 structures in the DFT code, with a search for lower electronic states (171 atoms): 155 s on 16 vCPUs (AMD EPYC).", "HSE06-D3(BJ) single points on 4 structures in the DFT code, with a search for lower electronic states (171 atoms): 70 s on one H200.", "ωB97M-V single points on 4 structures in the DFT code, with a search for lower electronic states (171 atoms): 116 s on one H200.", "r²SCAN+rVV10 force constants by finite differences in the DFT code, 5 runs (154 to 171 atoms): 646 to 1,058 s each on 16 vCPUs (AMD EPYC, Intel Xeon).", "r²SCAN+rVV10 force constants by finite differences in the DFT code, 2 runs (14 to 17 atoms): 132 to 214 s each on 8 vCPUs (AMD EPYC).", "search for bound states with the learned potential PET-MAD and D3(BJ) (171 atoms): 654 s on 16 vCPUs (AMD EPYC).", "search for low forms with the learned potential PET-MAD and D3(BJ) (157 atoms): 2,343 s on 16 vCPUs (AMD EPYC).", "r²SCAN+rVV10 relaxation of a molecule in the DFT code, with the learned potential OrbMol-v2 choosing the steps, 2 runs (14 to 17 atoms): 19 to 21 s each on 16 vCPUs (AMD EPYC).", "HSE06-D3(BJ) single point of a molecule in the DFT code, with a search for lower electronic states (17 atoms): 10 s on one H200.", "ωB97M-V single point of a molecule in the DFT code, with a search for lower electronic states, 2 runs (14 to 17 atoms): 18 s each on one H200.", "a run of the DFT code that needed more memory (14 atoms): 55 s on 8 vCPUs (AMD EPYC)."]}